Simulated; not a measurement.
{"formula": "GaOF", "space_group": "Pmmn", "property": "spin–orbit splittings at the band edges", "method": {"name": "r²SCAN with spin–orbit coupling", "program": "dft", "known_error": "In our tests on 11 semiconductors with no atom heavier than tellurium, r²SCAN's split-off energies were typically 5% under the measured ones (in Carrier and Wei, arXiv:cond-mat/0403409), while its gaps are usually too narrow, and its spin splittings have had only one test against measurement (Sakano et al., arXiv:1205.3005)."}, "notes": ["The bands, and so the gap, were made self-consistent with spin–orbit coupling, with no atom moved.", "The crystal has an inversion, which with time reversal keeps every level twofold, so no band's spins are split.", "The remaining notes are on the crystal's structure and ground state.", "The gap in r²SCAN+rVV10 is typically 20 to 30% too narrow, by our tests."], "caution": "The crystal's structure or ground state is in some doubt; see the notes after the results.", "values": {"r²SCAN_gap_without_the_coupling_eV": 3.94, "r²SCAN_gap_with_the_coupling_eV": 3.94, "valence_top_at": "Γ", "conduction_bottom_at": "Γ", "valence_spin_splitting_meV": 0, "valence_spin_splitting_coefficient_α_eV_Å": 0, "conduction_spin_splitting_meV": 0, "conduction_spin_splitting_coefficient_α_eV_Å": 0}, "structure": {"origin_choice": 2, "cell": {"a": 2.99, "b": 3.767, "c": 5.652}, "sites": [["Ga", "2a", 0.25, 0.25, 0.1579], ["O", "2b", 0.25, 0.75, 0.0873], ["F", "2b", 0.25, 0.75, 0.6277]], "relaxed_in": "r²SCAN+rVV10", "starting_structure": "a guess, made by putting other elements into a known structure and scaling its cell"}, "ground_state": {"method": "r²SCAN+rVV10", "program": "dft", "energy_above_hull_meV_per_atom": 64, "magnetic_order": "none"}, "notes_on_the_results": {"notes": ["Without the coupling, neither edge is a threefold level that lies clear of the other bands, so no split-off energy is given.", "The remaining notes are on the crystal's structure and ground state.", "The crystal's relaxation moved far from the starting structure.", "Another structure of this formula, one from OQMD in space group P4_12_12, lies 48 meV per atom below the crystal."]}, "run_times": {"this_property": ["r²SCAN single point, 2 runs (6 atoms): 4 s (144 k-points) and 9 s (600 k-points) on 4 vCPUs (AMD EPYC).", "r²SCAN single point with band energies, 2 runs (6 atoms, 144 k-points): 5 s (bands at 4 k-points) and 8 s (bands at 170 k-points) on 4 vCPUs (AMD EPYC).", "r²SCAN+SOC single point with band energies (6 atoms, 144 k-points, with a search for the band edges over many further k-points): 7 s on 16 vCPUs (AMD EPYC).", "Together these used 3.6 vCPU-minutes."]}}